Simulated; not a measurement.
{"formula": "NaCa2BiCl8", "space_group": "P2/m", "property": "electric field gradients and quadrupole couplings", "method": {"name": "r²SCAN+rVV10", "program": "dft", "known_error": "In our tests on 74 crystals, 83 quadrupole couplings of various elements lay typically 10% from the measured ones, and within 25% four times in five, though small ones can be far off."}, "notes": ["The gradients are for atoms at rest. Vzz is the tensor's principal value of largest size. A coupling is the size of eQVzz/h, for the isotope's tabulated quadrupole moment Q (Stone, IAEA, INDC(NDS)-0833, 2021, and for Bi arXiv:2503.19488). A site's number counts its element's sites in the structure's order. The gradients are calculated with harder PAW data than usual, which can change the gradients at elements other than Bi by about a tenth.", "Spin–orbit coupling is left out, which can move the gradients at and beside Bi. In our tests it moved some heavy elements' by next to nothing, and Bi's in Bi₂Se₃ by over half.", "The remaining notes are on the crystal's structure and ground state.", "Without spin–orbit coupling, the gap in r²SCAN+rVV10 of a compound of Pb, Bi or Po can be far wider than the real one, as it is in PbTe and Bi₂Te₃.", "With spin–orbit coupling a gap in r²SCAN+rVV10 is usually too narrow, so it needn't be nearer the real one than the gap without."], "values": {"sites": {"Na": {"Vzz_1e21_V_per_m2": -0.46, "asymmetry": 0.72, "isotope": "23Na", "quadrupole_coupling_size_MHz": 1.14, "highest_NQR_line_MHz": 0.62}, "Ca": {"Vzz_1e21_V_per_m2": -0.84, "asymmetry": 0.24, "isotope": "43Ca", "quadrupole_coupling_size_MHz": 0.832, "highest_NQR_line_MHz": 0.177}, "Bi": {"Vzz_1e21_V_per_m2": 14.2, "asymmetry": 0.15, "Vzz_axis": "towards a neighbouring Cl", "isotope": "209Bi", "quadrupole_coupling_size_MHz": 145, "highest_NQR_line_MHz": 24.1}, "Cl1": {"Vzz_1e21_V_per_m2": -3.71, "asymmetry": 0.09, "isotope": "35Cl", "quadrupole_coupling_size_MHz": 7.32, "highest_NQR_line_MHz": 3.67}, "Cl2": {"Vzz_1e21_V_per_m2": 9.25, "asymmetry": 0.62, "isotope": "35Cl", "quadrupole_coupling_size_MHz": 18.3, "highest_NQR_line_MHz": 9.69}, "Cl3": {"Vzz_1e21_V_per_m2": 9.78, "asymmetry": 0.46, "isotope": "35Cl", "quadrupole_coupling_size_MHz": 19.3, "highest_NQR_line_MHz": 9.99}}}, "structure": {"cell": {"a": 6.156, "b": 8.268, "c": 6.482, "beta": 90.34}, "sites": [["Na", "1a", 0, 0, 0], ["Ca", "2l", 0.5, 0.2394, 0.5], ["Bi", "1b", 0, 0.5, 0], ["Cl", "2m", 0.2623, 0, 0.3394], ["Cl", "2n", 0.2581, 0.5, 0.3477], ["Cl", "4o", 0.2429, 0.2577, 0.843]], "relaxed_in": "r²SCAN+rVV10", "starting_structure": "a calculated one from the Alexandria database"}, "ground_state": {"method": "r²SCAN+rVV10", "program": "dft", "energy_above_hull_meV_per_atom": 19, "magnetic_order": "none"}, "notes_on_the_results": {"notes": ["By Löwdin's projections, Bi's p orbital along the axis of Vzz holds 0.57 electrons, and the two across it 0.60 each on average. These counts move charge from anions to cations, so they compare only between sites with like neighbours, and to about 0.03 electron. In our tests an imbalance of under 0.2 electron followed the gradient poorly."]}, "run_times": {"this_property": ["r²SCAN+rVV10 single point with electric field gradients (12 atoms, 108 k-points, 800 eV cutoff): 27 s on 16 vCPUs (Intel Xeon).", "r²SCAN+rVV10 single point (12 atoms, 108 k-points): 14 s on 16 vCPUs (Intel Xeon).", "Together these used 11 vCPU-minutes."]}}